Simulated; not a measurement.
{"formula": "Bi17W3O33", "space_group": "P1", "property": "magnetic ground state among collinear orders", "method": {"name": "r²SCAN+U (U = 3 eV on W)", "program": "dft", "known_error": "On oxides and halides with a U in our tests, it told rightly whether a magnet has a net moment or is an antiferromagnet in 158 of 184, missed measured ordered moments by 0.3 μB on average, and gave an order to 10 of 11 that really have none. Its competing phases and elements may have used any of our builds. Put on one zero, their energies agreed within 0.13 meV per atom in nine of ten, but about one magnetic run in fifty ended in another state."}, "notes": ["The moments are spins alone, and a site's is that within a sphere whose radius is about 0.4 of its atom's shortest bond. That holds only a third to three quarters of a 4d or 5d ion's spin.", "A label such as W2 counts that element's sites, in the structure's order.", "The values with spin–orbit coupling rest on a further run, with no atom moved and the spins started along c. All the others leave it out.", "The gap in r²SCAN+U may be too narrow, but a U on Mo or W can also open a gap in a crystal that is really a metal.", "The magnetic orders were compared without spin–orbit coupling, which is strong on W, and can change which is lowest.", "A U can give moments to a compound with one d electron that really has none, as it does the metal SrVO₃, and VO₂, whose ions really pair."], "caution": "Some of these results are doubtful; see the notes after them.", "values": {"magnetic_order": "ferromagnetic", "kind_of_order_is_decided_in_this_method": false, "net_moment_μB_per_formula_unit": 1.0, "magnetisation_T": 0.014, "site_moments_μB": {"W2": 0.35, "O24": -0.04}, "with_spin_orbit": {"sizes_of_spin_moments_μB": {"W": {"from": 0.0, "to": 0.33}}, "net_spin_moment_μB_per_formula_unit": 0.96}, "without_it_on_the_same_k_points": {"sizes_of_spin_moments_μB": {"W": {"from": 0.0, "to": 0.35}}, "net_spin_moment_μB_per_formula_unit": 1.0}}, "structure": {"cell": {"a": 10.248, "b": 10.281, "c": 10.488, "alpha": 108.45, "beta": 116.67, "gamma": 101.93}, "sites": [["Bi", "1a", 0, 0, 0], ["Bi", "1a", 0.0059, 0.9226, 0.3333], ["Bi", "1a", 0.1036, 0.8092, 0.6952], ["Bi", "1a", 0.1793, 0.6388, 0.3768], ["Bi", "1a", 0.2459, 0.5183, 0.7436], ["Bi", "1a", 0.2762, 0.3974, 0.0684], ["Bi", "1a", 0.3161, 0.2892, 0.4146], ["Bi", "1a", 0.391, 0.2175, 0.772], ["Bi", "1a", 0.42, 0.113, 0.1349], ["Bi", "1a", 0.463, 1.0036, 0.483], ["Bi", "1a", 0.5116, 0.8774, 0.8059], ["Bi", "1a", 0.5788, 0.799, 0.1825], ["Bi", "1a", 0.6782, 0.5944, 0.8863], ["Bi", "1a", 0.6939, 0.5003, 0.2271], ["Bi", "1a", 0.7636, 0.4007, 0.5805], ["Bi", "1a", 0.8085, 0.2874, 0.9508], ["Bi", "1a", 0.9617, 0.103, 0.628], ["W", "1a", 0.0973, 0.71, 0.0374], ["W", "1a", 0.5822, 0.6849, 0.5153], ["W", "1a", 0.8817, 0.2153, 0.2666], ["O", "1a", 0.0489, 0.3205, 0.481], ["O", "1a", 0.0471, 0.9932, 0.7696], ["O", "1a", 0.0584, 0.1342, 0.2449], ["O", "1a", 0.0882, 0.7981, 0.4812], ["O", "1a", 0.1814, 0.9092, 0.0403], ["O", "1a", 0.188, 0.3014, 0.8036], ["O", "1a", 0.218, 0.8287, 0.2884], ["O", "1a", 0.2394, 0.1967, 0.1379], ["O", "1a", 0.2739, 0.6521, 0.6224], ["O", "1a", 0.2702, 0.6756, 0.0602], ["O", "1a", 0.3156, 0.1234, 0.5075], ["O", "1a", 0.3429, 0.965, 0.8388], ["O", "1a", 0.4043, 0.4221, 0.7263], ["O", "1a", 0.3754, 0.5313, 0.3481], ["O", "1a", 0.4486, 0.8072, 0.5428], ["O", "1a", 0.4546, 0.3053, 0.0885], ["O", "1a", 0.4934, 0.7258, 0.9363], ["O", "1a", 0.5019, 0.2171, 0.3921], ["O", "1a", 0.4965, 0.5665, 0.1371], ["O", "1a", 0.5542, 0.1023, 0.7419], ["O", "1a", 0.6731, 0.4005, 0.7214], ["O", "1a", 0.6363, 0.6999, 0.7202], ["O", "1a", 0.6522, 0.3864, 0.9829], ["O", "1a", 0.6914, 0.8184, 0.4868], ["O", "1a", 0.7298, 0.2709, 0.2805], ["O", "1a", 0.6798, 0.5389, 0.4786], ["O", "1a", 0.7683, 0.1136, 0.0283], ["O", "1a", 0.7717, 0.7331, 0.2146], ["O", "1a", 0.8009, 0.0281, 0.2525], ["O", "1a", 0.9382, 0.8066, 0.0477], ["O", "1a", 0.9558, 0.3826, 0.225], ["O", "1a", 0.9741, 0.6189, 0.8162], ["O", "1a", 0.9893, 0.561, 0.0582]], "relaxed_in": "r²SCAN+U (U = 3 eV on W)", "starting_structure": "a calculated one from the Alexandria database"}, "ground_state": {"method": "r²SCAN+U", "program": "dft", "energy_above_hull_meV_per_atom": 53}, "notes_on_the_results": {"notes": ["The crystal's relaxation moved far from the starting structure.", "The magnetic order is undecided, since the lowest states are too close to rank with confidence. One of them has opposed spins and no net moment, and the values are for another. The spins lie 10.2 Å or more apart and hardly couple, so they would be paramagnetic at all but the lowest temperatures.", "This is the lowest state found from nine collinear starts. With the full k-points, and relaxed only where that promised a gain, the best other state, in which the share of W2–W2 pairs that are opposed is all at 10.25 Å, none at 10.28 Å and all at 10.49 Å, lies within 0.1 meV per magnetic atom of it. The atoms that count as magnetic here are 1/3 of the W.", "The electrons with a U may settle in several states, and this is the lowest that a search found in this cell.", "The ground state's band edges weren't searched for again with spin–orbit coupling, so its gap with that may be too wide."]}}